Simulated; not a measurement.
{"formula": "Ti4ON3", "space_group": "Pm-3m", "property": "dilute substitutional solute", "of": {"solute": "Cu"}, "method": {"name": "r²SCAN supercell, relaxed in a fixed cell and corrected for its strain", "program": "dft", "known_error": "In pure non-magnetic metals, plain r²SCAN missed 22 measured heats of solution by 0.13 eV on average and up to 0.5, 32 changes of volume by 0.6 Å³ and up to 3.8, with transition metals' the worst, and 18 bindings with a vacancy by 0.07 eV and up to 0.2, and all three heats at saturation were 0.3 to 0.7 eV too high; no compound was checked."}, "notes": ["One atom of Cu took the place of one of Ti or N or O in a supercell of 72 atoms that repeats every 9.5 Å, and the atoms were relaxed in the fixed cell. Each of four unlike sites was calculated.", "No site between the atoms was calculated. Each relaxation kept its starting symmetry, so a lower form with less would have been missed. Zero-point motion and the entropy of vibrations are left out.", "An element's sites are numbered in the order in which the structure lists them."], "values": {"replaces": "Ti", "site": ["Ti", "3c", 0, 0.5, 0.5], "heat_of_solution_from_its_element_eV": 2.65, "chemical_potential_of_the_replaced_atom_for_that_heat_from_its_element_eV": -1.0, "heat_of_solution_at_saturation_eV": 2.65, "change_of_volume_Å3_per_solute_atom": 0.3}, "structure": {"cell": {"a": 4.238}, "sites": [["Ti", "1a", 0, 0, 0], ["Ti", "3c", 0, 0.5, 0.5], ["O", "1b", 0.5, 0.5, 0.5], ["N", "3d", 0.5, 0, 0]], "relaxed_in": "r²SCAN", "starting_structure": "an ordered model of a disordered alloy, made by putting other elements into a structure from the Materials Project or the Crystallography Open Database and relaxing it with the learned potential PET-OMat"}, "ground_state": {"method": "r²SCAN", "program": "dft", "energy_above_hull_meV_per_atom": 59, "magnetic_order": "none"}, "notes_on_the_results": {"notes": ["Its heat of solution on Ti2 is 2.65 eV, counted from fcc Cu (space group Fm-3m). That is for the growth of the host that favours the solute most, with a chemical potential, counted from the element at 0 K, of −1.00 eV for Ti, in equilibrium with solid TiN from the Materials Project and solid Ti₂O₃ from the Materials Project. It would be 3.22 eV on N, 3.55 eV on Ti1 and 3.79 eV on O, in the growth that favours each. So those differences aren't site preferences. In a growth in which the host is poorest in Ti, the Cu prefers the site of Ti2 to that of N by 0.61 eV. In a growth in which the host is poorest in N, the Cu prefers the site of Ti2 to that of N by 0.54 eV. In a growth in which the host is poorest in O, the Cu prefers the site of Ti2 to that of N by 0.54 eV. None of the compounds of Cu that were calculated would form first in that growth, so the heat at saturation is the same. The higher that is, the less dissolves. The host lies 59 meV per atom above its competing phases, which set the chemical potentials. Its own atoms' are on average that much higher, and one element's may be several times that, which would shift the heats.", "Relaxing moves the nearest atoms: 2 O by 0.11 Å outwards on average; 4 N by 0.04 Å outwards on average. By the cell's stress and the host's bulk modulus, each atom of Cu would swell the crystal by 0.3 Å³, or 3% of a mean atom's volume. The Cu has next to no moment."]}, "run_times": {"this_property": ["Choice of a supercell: 2 s on 16 vCPUs (Intel Xeon).", "r²SCAN single point, 11 runs: from 21 s (8 atoms, 1,944 k-points) to 3.5 min (72 atoms, 6×6×6 k-mesh) on 16 vCPUs (AMD EPYC), summing to 14 min.", "r²SCAN relaxation in a fixed cell, 8 runs (72 atoms, 3×3×3 k-mesh): from 20 s (4 steps) to 55 s (5 steps) on 16 vCPUs (AMD EPYC), summing to 4.9 min.", "Together these used 5.0 vCPU-hours.", "Its runs, timed or not, include those on the perfect crystal, but not any shared ones behind its elements' energies and its competing phases."]}}